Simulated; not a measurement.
{"formula": "Cs3Ag2PbCl9", "space_group": "P-3m1", "property": "orbital make-up of the electronic states", "method": {"name": "r²SCAN+rVV10, with Löwdin's projections of the states", "program": "our DFT code", "known_error": "In our tests on 61 crystals, our DFT code and VASP agreed within 0.05 eV on a centre and 1 point on a share nine times in ten, but another choice of orbitals often changes a share by 10 to 60% of itself, and typically moves a centre by 0.1 eV, or by 0.3 for an early metal's d and 0.7 for a metal's p."}, "notes": ["Our DFT code projects the states on free atoms' orbitals, made orthogonal by Löwdin's method, and our own script averages over energy, so counts and shares are approximate.", "A shell's centre is the mean energy of the middle 80% of its filled states, over all its element's atoms, and its marks are the means around their 10% and 90% points. Its count includes its share of the bonds, so a formally empty shell has one too.", "Energies are from the Fermi level, and states are counted down to −12 eV, or −17 for Cs 5p, Pb 6s, Pb 6p and Cl 3p. A shell may have gaps between its marks, so its centre is a mean and needn't be a level. Weight in a distant band can pull a mark far out, and the centre too.", "Densities of states are of both spins, and are converged to about 5%, except beside narrow peaks and in dips. Those at the Fermi level are averaged over about 0.1 eV, so beside a steep edge they take in its tail.", "The empty d shell of Cs isn't projected on, though those of Ca, Sr and Ba are. So the other atoms' figures take in part of that weight, and can read up to about a fifth higher than they would beside one of those three.", "The rest of the states lies in shells that aren't named, such as most elements' outer s, or in no orbital, as between the atoms. Most metals' empty p shells aren't projected on, so their neighbours' counts and shares take in part of that weight.", "These states are calculated without spin–orbit coupling, which would split Cs 5p and Pb 6p.", "The remaining notes are on the crystal's structure and ground state.", "Without a U, r²SCAN+rVV10 can turn an insulating oxide or halide with moments into a metal.", "r²SCAN+rVV10 can give a metal moments that are too large, or that the real one lacks, and can choose the wrong order."], "caution": "The crystal's structure or ground state is in some doubt; see the notes after the results.", "structure": {"cell": {"a": 7.405, "c": 9.106}, "sites": [["Cs", "1a", 0, 0, 0], ["Cs", "2d", "1/3", "2/3", 0.3209], ["Ag", "2d", "1/3", "2/3", 0.8436], ["Pb", "1b", 0, 0, 0.5], ["Cl", "3e", 0.5, 0, 0], ["Cl", "6i", 0.1717, 0.8283, 0.6702]], "relaxed_in": "r²SCAN+rVV10", "starting_structure": "a calculated one from the Alexandria database"}, "values": {"filled_shells": {"Cs 5p": {"electrons_per_atom": 6.0, "centre_eV": -7.1, "lower_mark_eV": -7.2, "upper_mark_eV": -6.9}, "Ag 4d": {"electrons_per_atom": 9.6, "centre_eV": -3.16, "lower_mark_eV": -4.6, "upper_mark_eV": -1.3}, "Pb 6s": {"electrons_per_atom": 1.7, "centre_eV": -7.04, "lower_mark_eV": -10.8, "upper_mark_eV": -1.3}, "Pb 6p": {"electrons_per_atom": 1.5, "centre_eV": null, "lower_mark_eV": null, "upper_mark_eV": -1.9}, "Cl 3p": {"electrons_per_atom": 5.6, "centre_eV": -2.49, "lower_mark_eV": -4.5, "upper_mark_eV": -1.4}}, "states_at_the_fermi_level_per_eV_per_atom": 0.31, "mean_states_per_eV_per_atom_in_ranges_from_the_fermi_level": {"−1.5 to 0 eV": 0.36, "−0.3 to 0 eV": 0.34, "0 to 0.3 eV": 0.26, "0 to 1.5 eV": 0.089}, "shares_at_the_fermi_level_percent": {"Cl 3p": 58, "Ag 4d": 33, "Pb 6s": 4, "Pb 6p": 1, "the rest": 4}, "states_at_the_fermi_level_per_eV_per_atom_of_its_element": {"Ag 4d": 0.75, "Pb 6s": 0.2, "Pb 6p": 0.069, "Cl 3p": 0.29}}, "ground_state": {"method": "r²SCAN+rVV10", "program": "our DFT code", "energy_above_hull_meV_per_atom": 13, "magnetic_order": "antiferromagnetic", "kind_of_order_is_decided_in_this_method": false}, "notes_on_the_results": {"notes": ["Part of Pb 6p lies far down, among the s bands, which pull its lower mark down to −15.0 eV, and can pull its centre too, which comes out at −6.48 eV, so neither is given as a value.", "Within 1.5 eV of the Fermi level the density of states, per eV and atom and averaged over about 0.1 eV, is highest (2.16) at the lower end of that range. Within 1.5 eV of the Fermi level it is lowest (0.000) at the upper end of that range.", "The remaining notes are on the crystal's structure and ground state.", "The magnetic order is undecided, since the lowest states are too close to rank with confidence.", "The ground state's Fermi level lies about 0.9 eV below a gap of about 2.6 eV, with 4 holes between them for every 30 atoms."]}, "run_times": {"this_property": ["Our DFT code, r²SCAN+rVV10 single point with density of states (30 atoms, 108 k-points, 400-point k-mesh for the density of states, spin-polarised): 5.1 min on 16 vCPUs (Intel Xeon)."]}}